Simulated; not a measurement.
{"formula": "SrPt2Sb2", "space_group": "P4/nmm", "property": "phonon-limited electrical resistivity", "method": {"name": "An attempt at harmonic phonons and their coupling to the electrons by linear response in PBEsol, with spin–orbit coupling", "program": "dft", "known_error": "In our tests on 16 heavy metals it gave 0.6 to 1.3 times the measured resistivities, and typically 0.85 times."}, "notes": ["The second relaxation has no spin–orbit coupling.", "It's in PBEsol since we don't run r²SCAN's linear response with spin–orbit coupling."], "values": {"resistivity_300K_microohm_cm": null}, "structure": {"origin_choice": 2, "cell": {"a": 4.71, "c": 10.55}, "sites": [["Sr", "2c", 0.25, 0.25, 0.2402], ["Pt", "2a", 0.75, 0.25, 0], ["Pt", "2c", 0.25, 0.25, 0.6239], ["Sb", "2b", 0.75, 0.25, 0.5], ["Sb", "2c", 0.25, 0.25, 0.8743]], "relaxed_in": "r²SCAN", "starting_structure": "a calculated one from the Materials Cloud three-dimensional crystals database, as copied in the data set Massive Atomic Diversity"}, "ground_state": {"method": "r²SCAN", "program": "dft", "energy_above_hull_meV_per_atom": 2, "magnetic_order": "none"}, "notes_on_the_results": {"notes": ["No value is given. In PBEsol it has an imaginary harmonic phonon, of 5.9i meV at Γ. The crystal may distort, or be held by its atoms' own motion, or the functional may be wrong. Over the two modes of that frequency, Pt has 62% of the atoms' mean square displacement and Sb 37%. That displacement is 100% in the plane of a and b. Of the mean square motion between Pt and its nearest neighbours (Sb), 1% is along the bonds and the rest across them. For the linear response, the crystal was first relaxed again in PBEsol, where its volume is 2.1% smaller."]}, "run_times": {"this_property": ["PBEsol single point, 2 runs (10 atoms): 6 s (75 k-points) and 13 s (384 k-points) on 4 vCPUs (AMD EPYC).", "PBEsol relaxation (10 atoms, 192 k-points, 5 steps): 15 s on 4 vCPUs (AMD EPYC).", "PBEsol+SOC DFPT electron–phonon coupling with its ground state, Boltzmann resistivity and Eliashberg equations, stopped early after an imaginary phonon (10 atoms, 216 k-points, 8-point q-mesh): 11 min on 60 vCPUs (Intel Xeon).", "Together these used 11 vCPU-hours."]}}